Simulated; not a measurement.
{"formula": "Nb3Cl8", "space_group": "P-3m1", "property": "a calculation that gave no result", "of": {"calculation": "a fit to the energies of spin orders", "settings": {"transition": "Néel"}}, "method": {"name": "a fit to the energies of spin orders, for the crystal as relaxed in r²SCAN+rVV10", "program": "The DFT code for the ground state"}, "notes": ["The remaining notes are on the crystal's structure and ground state.", "r²SCAN+rVV10 can choose the wrong magnetic order, or give one to a crystal that really has none."], "caution": "The crystal's structure or ground state is in some doubt; see the notes after the results.", "structure": {"cell": {"a": 6.74, "c": 12.266}, "sites": [["Nb", "6i", 0.4714, 0.5286, 0.2465], ["Cl", "2d", "1/3", "2/3", 0.0971], ["Cl", "2d", "1/3", "2/3", 0.6437], ["Cl", "6i", 0.1643, 0.8357, 0.8636], ["Cl", "6i", 0.168, 0.832, 0.3804]], "relaxed_in": "r²SCAN+rVV10", "starting_structure": "a calculated one from the Materials Project"}, "ground_state": {"method": "r²SCAN+rVV10", "program": "dft", "energy_above_hull_meV_per_atom": 0, "magnetic_order": "antiferromagnetic", "kind_of_order_is_decided_in_this_method": false}, "notes_on_the_results": {"notes": ["The calculation in r²SCAN+rVV10 gave no ordering temperature. The couplings were to be fitted to the energies of collinear orders. 12 runs were made, in cells of up to 44 atoms, of which 8 are left out, for moments that changed their sizes or directions. The k-meshes have 24 to 75 points. That leaves too few to fix the couplings, so there are no values. Spins that turn over or change size with their order don't follow a Heisenberg model.", "The remaining notes are on the crystal's structure and ground state.", "The magnetic order is undecided, since the lowest states are too close to rank with confidence.", "The gap depends on the order: in r²SCAN+rVV10 and on the same k-points, another state, with a net moment of 1.0 μB per formula unit, has a gap that is 0.12 eV narrower.", "In r²SCAN+rVV10, a gap as narrow as this crystal's is often half the real one, or less."]}, "run_times": {"this_calculation": ["r²SCAN+rVV10 single point, 12 runs (spin-polarised): from 10 s (22 atoms, 75 k-points) to 63 s (44 atoms, 24 k-points) on 16 vCPUs (AMD EPYC), summing to 6.1 min."]}}